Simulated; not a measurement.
{"property": "core-level binding energies and their shifts (XPS)", "surface": "bare RuAl(110)", "species": "MoOCl4 (tetrachlorooxomolybdenum), adsorbed whole. Its Mo is bonded to 1 Al and 1 Ru of the surface; its O is bonded to 1 Al and 2 Ru of the surface; 2 of its Cl are each bonded to 2 Ru of the surface; 1 of its Cl is bonded to 1 Ru of the surface.", "structure_from": "r²SCAN+rVV10 in our DFT code relaxed it, after a search with a learned potential. It's the lowest structure found in which the adsorbate stays whole, but the search also met a lower product of a reaction. In that functional it lies at -4.28 eV from the clean slab and the free adsorbate.", "series": ["Core levels after adsorption of compounds of Mo on bare RuAl(110), changing the ligands", "Core levels after adsorption of MoOCl4 on bare silicides and aluminides, changing the compound"], "slab": "The slab was cut from the bulk crystal, with 4 atomic layers. The lowest 2 are held at the bulk's places. Here its cell has 32 Ru, 32 Al, Mo, O and 4 Cl in all, on 1.00 nm², which makes 1.00 of the added species per nm².", "definition": "A binding energy is the energy that takes one electron out of that atom's core shell, with the other electrons relaxed and the nuclei held, as in the main line of an X-ray photoelectron spectrum (XPS). It counts from the Fermi level. For a shift from a gas, the clean face's work function is added. A shift is this line less the other, so that a positive one is a higher binding energy. Its initial-state part is the change in the depth of the shell's Kohn–Sham level without a hole, and its final-state part is the rest, which is negative where the hole is better screened. Satellites, multiplets and vibrations are left out.", "method": "Plane-wave PAW DFT in VASP 6.6.1, in r²SCAN, RPBE and PBEsol, all on that one structure, with a cutoff of 450 eV, real-space projectors, Gaussian smearing of 0.15 eV, a Γ-centred 3×3 mesh, and the Coulomb kernel cut off across the vacuum. The PAW files are Ru, Al_GW, Mo_sv, O and Cl_GW. Each energy is the difference of two self-consistent total energies, with and without the hole (ΔSCF). The hole is spherical and has no spin, and the rest of the core is frozen. The runs have no spin. The electron goes to the Fermi level. Our own classical correction, for a charge and its mirror image with the calculated dipole, takes out the repulsion of the hole's periodic images. Charges are Bader's, from critic2, and count the hole's own. They're only a rough guide to a shift, since a hole makes its atom's basin swell, and the border between two atoms of one element moves easily. So a species' gain of Bader electrons overstates what the hole draws from the slab, most of all where its atom is bonded to the surface. A bond here is a distance within about 0.4 Å of the sum of two covalent radii.", "scale": "The calculation gives only differences, so each functional is made to match one measured line of each element, which no shift depends on: Mo 3d5/2 at 227.9 eV from the Fermi level in molybdenum (as given by the X-Ray Data Booklet); Cl 2p3/2 at 207.39 eV in HCl gas (as given by Beach, 1985); O 1s at 539.9 eV in H2O gas (as given by Ozaki et al., 2016); Ru 3d5/2 at 280 eV from the Fermi level in ruthenium (as given by the X-Ray Data Booklet); Al 2p3/2 at 72.7 eV from the Fermi level in aluminium (as given by Preobrajenski et al., 2021).", "known_errors": "Our lab check was on faces of metals, clean and with atoms or small molecules. r²SCAN missed 19 measured shifts of the substrate's own top atoms by 0.07 eV on average, or 20% of their mean size (RPBE by 0.06 eV and PBEsol by 0.06 eV), and by 0.1 at most, and had the right sign in 15 of the 15 of 0.2 eV or more. It missed 34 binding energies by 0.20 eV on average, or 0.05% (RPBE by 0.26 eV and PBEsol by 0.27 eV), and by 0.7 at most. In a change of those from one species or surface to another it missed by 0.29 eV, or 23% of the changes' mean size. That met our own marks. It had no case like this one, with such a species on this sort of substrate, so these values' errors may be larger. A transition metal's own line in a compound is less sure: r²SCAN missed 6 measured shifts of Ti, Cr, Fe and Co between gases by 0.45 eV on average, or 18% (HSE06 by 0.30 eV). The scale of Mo, Ru and Al is set in a metallic crystal, and carries over to other materials less well. On such scales r²SCAN's binding energies of gases were off from measurements by -0.1 to +0.1 eV for Sn, -1.2 to -0.3 eV for Ti, -1.1 to -0.3 eV for Cr, +0.3 to +0.4 eV for Fe and +0.2 to +0.9 eV for Co (at most 0.3%), and no other element was tested. A distance between such a line and another element's has that error too, and shifts between like compounds should be surer. On the molecules by which we chose the PAW files, r²SCAN's shifts differed on average from those of all-electron PySCF, whose whole core relaxes, by 0.17 eV for Mo (3%; 4 molecules; 0.04 eV in the final-state part alone), 0.09 eV for Cl (3%; 7 molecules; 0.03 eV in the final-state part alone), 0.03 eV for O (2%; 8 molecules; 0.05 eV in the final-state part alone), 0.34 eV for Ru (5%; 3 molecules; 0.07 eV in the final-state part alone) and 0.15 eV for Al (6%; 6 molecules; 0.09 eV in the final-state part alone). In tests on Al, Cu or Ru, a line moved by 0.02 eV on average and 0.07 at most with the holes twice as far apart, at the same coverage (6 holes, in PBEsol); by 0.01 eV on average and 0.02 at most with a finer k-mesh (6 holes, in PBEsol); by 0.04 eV on average and 0.14 at most with a cutoff of 600 eV and exact projectors (6 holes, in r²SCAN). At the top of a tall species the holes' distance moved one by 0.11 eV. No thicker slab of a metal was tested. No shift of a surface species from a free molecule was checked against measurements, and such a one also has the error of the face's vacuum level. The lines are for this coverage, and include the field of the species in the other cells. In three PBEsol tests outside metals, a quarter of the coverage moved a line by 0.14 to 0.37 eV, or 14 to 27% of the species' change to the vacuum level. A line also depends on its structure: bonds 0.02 Å shorter moved one molecule's Hf 4f by 0.22 eV.", "not_calculated": "The lines of 1 further sort of atom in or beside the species.", "substrate": {"about": "Its own lines are of a hole in a supercell of 128 atoms of the bulk crystal, at the slab's calculated lattice. The scales' crystals have lattices of their own, so even a pure metal's line can differ a little from the one that sets its scale.", "binding_energy_eV": {"Ru 3d5/2": {"r²SCAN": 278.67, "RPBE": 278.71, "PBEsol": 278.68}, "Al 2p3/2": {"r²SCAN": 71.62, "RPBE": 71.71, "PBEsol": 71.67}}, "clean_face's_work_function_eV": {"r²SCAN": 4.75, "RPBE": 4.58, "PBEsol": 4.8}, "work_function_with_the_species_in_r²SCAN_eV": 5.44}, "lines": [{"line": "Mo 3d5/2", "atom": "Mo1", "which_is": "Mo in MoOCl4, bonded to O and 4 Cl, and to Al and Ru of the surface", "atoms_like_it_with_itself": 1, "bond_lengths_ang": {"O": [1.9], "Cl": [2.3, 2.49, 2.57, 2.65], "surface Al": [2.63], "surface Ru": [2.78]}, "height_over_the_clean_face's_outermost_heavy_atom_ang": 2.1, "binding_energy_eV": {"r²SCAN": 228.59, "RPBE": 228.53, "PBEsol": 228.53}, "shifts": [{"from": "free MoOCl4's Mo bonded to O and 4 Cl", "eV": {"r²SCAN": -6.74, "RPBE": -6.45, "PBEsol": -6.21}, "initial-state_part_in_r²SCAN_eV": -3.26, "final-state_part_in_r²SCAN_eV": -3.48}], "in_r²SCAN": {"bader_charge_without_and_with_the_hole_e": [1.26, 0.89], "species'_gain_of_bader_electrons_with_the_hole": 1.15, "correction_for_the_hole's_images_already_included_eV": 0.0}}, {"line": "Cl 2p3/2", "atom": "Cl2", "which_is": "Cl in MoOCl4, bonded to Mo, and to 2 Ru of the surface", "atoms_like_it_with_itself": 2, "bond_lengths_ang": {"Mo": [2.65], "surface Ru": [2.49, 2.49]}, "height_over_the_clean_face's_outermost_heavy_atom_ang": 2.2, "binding_energy_eV": {"r²SCAN": 198.82, "RPBE": 198.91, "PBEsol": 198.99}, "shifts": [{"from": "free MoOCl4's Cl bonded to Mo", "eV": {"r²SCAN": -2.22, "RPBE": -2.2, "PBEsol": -2.02}, "initial-state_part_in_r²SCAN_eV": 0.3, "final-state_part_in_r²SCAN_eV": -2.52}], "in_r²SCAN": {"bader_charge_without_and_with_the_hole_e": [-0.5, -0.04], "species'_gain_of_bader_electrons_with_the_hole": 0.69, "range_of_the_like_atoms'_initial-state_shifts_from_this_one_eV": [0.0, 0.19], "correction_for_the_hole's_images_already_included_eV": -0.01}}, {"line": "O 1s", "atom": "O3", "which_is": "O in MoOCl4, bonded to Mo, and to Al and 2 Ru of the surface", "atoms_like_it_with_itself": 1, "bond_lengths_ang": {"Mo": [1.9], "surface Al": [1.89], "surface Ru": [2.06, 2.41]}, "height_over_the_clean_face's_outermost_heavy_atom_ang": 1.3, "binding_energy_eV": {"r²SCAN": 531.12, "RPBE": 531.16, "PBEsol": 531.38}, "shifts": [{"from": "free MoOCl4's O bonded to Mo", "eV": {"r²SCAN": -3.25, "RPBE": -3.18, "PBEsol": -2.93}, "initial-state_part_in_r²SCAN_eV": -0.85, "final-state_part_in_r²SCAN_eV": -2.4}], "in_r²SCAN": {"bader_charge_without_and_with_the_hole_e": [-1.18, -0.8], "species'_gain_of_bader_electrons_with_the_hole": 0.75, "correction_for_the_hole's_images_already_included_eV": 0.0}}, {"line": "Cl 2p3/2", "atom": "Cl4", "which_is": "Cl in MoOCl4, bonded to Mo, and to Ru of the surface", "atoms_like_it_with_itself": 1, "bond_lengths_ang": {"Mo": [2.49], "surface Ru": [2.43]}, "height_over_the_clean_face's_outermost_heavy_atom_ang": 2.4, "binding_energy_eV": {"r²SCAN": 198.25, "RPBE": 198.38, "PBEsol": 198.46}, "shifts": [{"from": "free MoOCl4's Cl bonded to Mo", "eV": {"r²SCAN": -2.8, "RPBE": -2.73, "PBEsol": -2.56}, "initial-state_part_in_r²SCAN_eV": -0.33, "final-state_part_in_r²SCAN_eV": -2.47}], "in_r²SCAN": {"bader_charge_without_and_with_the_hole_e": [-0.52, -0.04], "species'_gain_of_bader_electrons_with_the_hole": 0.71, "correction_for_the_hole's_images_already_included_eV": -0.01}}, {"line": "Cl 2p3/2", "atom": "Cl5", "which_is": "Cl in MoOCl4, bonded to Mo", "atoms_like_it_with_itself": 1, "bond_lengths_ang": {"Mo": [2.3]}, "height_over_the_clean_face's_outermost_heavy_atom_ang": 4.4, "doubt": "The hole draws much of an electron from the slab, although it lies over 4 Å above the surface. That state may be weak in a spectrum, whose main line would then lie higher.", "binding_energy_eV": {"r²SCAN": 197.68, "RPBE": 197.81, "PBEsol": 197.87}, "shifts": [{"from": "free MoOCl4's Cl bonded to Mo", "eV": {"r²SCAN": -3.36, "RPBE": -3.29, "PBEsol": -3.14}, "initial-state_part_in_r²SCAN_eV": -1.36, "final-state_part_in_r²SCAN_eV": -2.0}], "in_r²SCAN": {"bader_charge_without_and_with_the_hole_e": [-0.51, 0.02], "species'_gain_of_bader_electrons_with_the_hole": 0.87, "correction_for_the_hole's_images_already_included_eV": -0.11}}, {"line": "Ru 3d5/2", "atom": "Ru6", "which_is": "surface Ru bonded to 6 Al and 4 Ru, and to 2 Cl and Mo of the species", "atoms_like_it_with_itself": 1, "bond_lengths_ang": {"Al": [2.59, 2.61, 2.7, 2.72, 2.81, 2.84], "Ru": [2.91, 2.96, 3.2, 3.25], "species Cl": [2.49, 2.49], "species Mo": [2.78]}, "height_over_the_clean_face's_outermost_heavy_atom_ang": 0.4, "binding_energy_eV": {"r²SCAN": 279.21, "RPBE": 279.21, "PBEsol": 279.2}, "shifts": [{"from": "the substrate's own line", "eV": {"r²SCAN": 0.55, "RPBE": 0.5, "PBEsol": 0.52}, "initial-state_part_in_r²SCAN_eV": 0.75, "final-state_part_in_r²SCAN_eV": -0.2}], "in_r²SCAN": {"bader_charge_without_and_with_the_hole_e": [-1.04, -1.0], "correction_for_the_hole's_images_already_included_eV": 0.0}}, {"line": "Al 2p3/2", "atom": "Al7", "which_is": "surface Al bonded to 6 Ru and 3 Al, and to Mo of the species", "atoms_like_it_with_itself": 1, "bond_lengths_ang": {"Ru": [2.44, 2.48, 2.54, 2.57, 2.61, 2.63], "Al": [2.85, 2.85, 2.9], "species Mo": [2.63]}, "height_over_the_clean_face's_outermost_heavy_atom_ang": -0.2, "binding_energy_eV": {"r²SCAN": 71.7, "RPBE": 71.8, "PBEsol": 71.77}, "shifts": [{"from": "the substrate's own line", "eV": {"r²SCAN": 0.08, "RPBE": 0.09, "PBEsol": 0.1}, "initial-state_part_in_r²SCAN_eV": 0.26, "final-state_part_in_r²SCAN_eV": -0.18}], "in_r²SCAN": {"bader_charge_without_and_with_the_hole_e": [1.92, 0.46], "correction_for_the_hole's_images_already_included_eV": 0.0}}, {"line": "Ru 3d5/2", "atom": "Ru8", "which_is": "surface Ru bonded to 6 Al and 4 Ru, and to Cl of the species", "atoms_like_it_with_itself": 3, "bond_lengths_ang": {"Al": [2.53, 2.57, 2.57, 2.59, 2.61, 2.66], "Ru": [2.91, 2.99, 3.04, 3.06], "species Cl": [2.43]}, "height_over_the_clean_face's_outermost_heavy_atom_ang": 0.1, "binding_energy_eV": {"r²SCAN": 278.73, "RPBE": 278.76, "PBEsol": 278.75}, "shifts": [{"from": "the substrate's own line", "eV": {"r²SCAN": 0.07, "RPBE": 0.06, "PBEsol": 0.07}, "initial-state_part_in_r²SCAN_eV": 0.16, "final-state_part_in_r²SCAN_eV": -0.09}], "in_r²SCAN": {"bader_charge_without_and_with_the_hole_e": [-1.59, -1.45], "range_of_the_like_atoms'_initial-state_shifts_from_this_one_eV": [-0.01, 0.04], "correction_for_the_hole's_images_already_included_eV": 0.0}}, {"line": "Ru 3d5/2", "atom": "Ru9", "which_is": "surface Ru bonded to 6 Al and 4 Ru, and to O of the species", "atoms_like_it_with_itself": 1, "bond_lengths_ang": {"Al": [2.5, 2.57, 2.59, 2.6, 2.63, 2.64], "Ru": [2.91, 2.98, 3.0, 3.04], "species O": [2.41]}, "height_over_the_clean_face's_outermost_heavy_atom_ang": 0.0, "binding_energy_eV": {"r²SCAN": 278.53, "RPBE": 278.56, "PBEsol": 278.56}, "shifts": [{"from": "the substrate's own line", "eV": {"r²SCAN": -0.14, "RPBE": -0.15, "PBEsol": -0.13}, "initial-state_part_in_r²SCAN_eV": 0.0, "final-state_part_in_r²SCAN_eV": -0.14}], "in_r²SCAN": {"bader_charge_without_and_with_the_hole_e": [-1.51, -1.36], "correction_for_the_hole's_images_already_included_eV": 0.0}}, {"line": "Ru 3d5/2", "atom": "Ru10", "which_is": "surface Ru bonded to 6 Al and 4 Ru, and to O of the species", "atoms_like_it_with_itself": 1, "bond_lengths_ang": {"Al": [2.61, 2.61, 2.62, 2.63, 2.64, 2.67], "Ru": [2.91, 2.97, 3.02, 3.02], "species O": [2.06]}, "height_over_the_clean_face's_outermost_heavy_atom_ang": 0.1, "binding_energy_eV": {"r²SCAN": 278.98, "RPBE": 279.01, "PBEsol": 279.0}, "shifts": [{"from": "the substrate's own line", "eV": {"r²SCAN": 0.31, "RPBE": 0.3, "PBEsol": 0.32}, "initial-state_part_in_r²SCAN_eV": 0.42, "final-state_part_in_r²SCAN_eV": -0.11}], "in_r²SCAN": {"bader_charge_without_and_with_the_hole_e": [-1.18, -1.11], "correction_for_the_hole's_images_already_included_eV": 0.0}}], "agreement_of_the_functionals": {"shifts_whose_sign_they_agree_on": 8, "shifts_whose_sign_they_disagree_on": 0, "other_shifts_within_0.1_eV_of_zero_in_one_or_more": 2, "their_mean_span": "0.16 eV, or 8% of the shifts' mean size"}, "clean_face's_top_atoms'_binding_energies_in_r²SCAN_eV": ["Ru bonded to 6 Al and 4 Ru, 0.0 Å deep: 278.53", "Al bonded to 6 Ru and 4 Al, 0.0 Å deep: 71.71", "Al bonded to 8 Ru and 6 Al, 2.1 Å deep: 71.68", "Ru bonded to 8 Al and 6 Ru, 2.1 Å deep: 278.81"], "structure": {"about": "In Å, with z along the outward normal. The atoms with lines are numbered, and the rest of the species and the slab's nearest atoms follow.", "cell_ang": [[11.907, 0.0, 0.0], [-5.954, 8.42, 0.0], [0.0, 0.0, 21.0]], "atoms": ["Mo1 0.00 0.00 0.00", "Cl2 1.82 1.93 0.09", "O3 1.46 -0.94 -0.77", "Cl4 -2.02 -1.44 0.26", "Cl5 -0.09 0.03 2.30", "Ru6 0.17 2.15 -1.76", "Al7 -1.35 0.08 -2.26", "Ru8 -2.73 2.23 -2.04", "Ru9 3.14 -2.06 -2.07", "Ru10 0.23 -2.01 -2.03", "Cl -1.54 2.06 0.06", "Al 1.75 0.17 -2.26", "Ru -2.74 -2.02 -1.99", "Ru -2.80 0.10 -4.23", "Ru 0.20 0.08 -4.21", "Ru 3.11 2.24 -2.02", "Al 4.67 -4.04 -2.18", "Al -4.28 4.22 -2.16", "Al -1.28 2.20 -4.16", "Al 1.69 -2.03 -4.20", "Al 4.64 -2.02 -4.19", "Al -4.25 0.11 -2.12", "Al -1.28 -4.15 -2.14", "Al -1.31 -2.03 -4.18", "Al 4.63 0.11 -2.12", "Al -4.28 2.19 -4.20", "Al 1.67 4.39 -2.14", "Al 1.67 2.21 -4.16", "Ru 3.17 -4.14 -4.22", "Ru 6.14 -1.96 -2.13", "Ru 0.18 -4.12 -4.20", "Ru 3.18 0.09 -4.23", "Ru -5.77 2.16 -2.11", "Ru 0.20 4.30 -4.20"]}, "run_times": ["the ground state of a slab in VASP, in PBEsol and then RPBE and then r²SCAN (70 atoms): 964 s on 16 vCPUs (AMD EPYC).", "a core hole of a slab in VASP, in PBEsol and then RPBE and then r²SCAN, 10 runs (70 atoms): 799 to 1,708 s each on 16 vCPUs (AMD EPYC, Intel Xeon)."]}